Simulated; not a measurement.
{"formula": "SrAs2O4", "space_group": "C2", "property": "electric field gradients and quadrupole couplings", "method": {"name": "r²SCAN+rVV10", "program": "dft", "known_error": "In our tests on 74 crystals, 83 quadrupole couplings of various elements lay typically 10% from the measured ones, and within 25% four times in five, though small ones can be far off."}, "notes": ["The gradients are for atoms at rest. Vzz is the tensor's principal value of largest size. A coupling is the size of eQVzz/h, for the isotope's tabulated quadrupole moment Q (Stone, IAEA, INDC(NDS)-0833, 2021). A site's number counts its element's sites in the structure's order.", "The remaining notes are on the crystal's structure and ground state.", "The gap in r²SCAN+rVV10 is typically 20 to 30% too narrow, by our tests."], "caution": "Some of these results are doubtful; see the notes after them.", "structure": {"cell": {"a": 17.57, "b": 4.435, "c": 6.315, "beta": 93.12}, "sites": [["Sr", "4c", 0.2462, 0, 0.2501], ["As", "4c", 0.0954, 0.4641, 0.4253], ["As", "4c", 0.0915, 0.9651, 0.7835], ["O", "4c", 0.1049, 0.5706, 0.7074], ["O", "4c", 0.1067, 0.0702, 0.5047], ["O", "4c", 0.1821, 0.0103, 0.8969], ["O", "4c", 0.1896, 0.5083, 0.3677]], "relaxed_in": "r²SCAN+rVV10", "starting_structure": "a guess, made by putting other elements into another crystal's structure, and relaxing or resizing it with learned potentials"}, "values": {"sites": {"Sr": {"Vzz_1e21_V_per_m2": 5.45, "asymmetry": 0.22, "isotope": "87Sr", "quadrupole_coupling_size_MHz": 40.2, "highest_NQR_line_MHz": 6.67}, "As1": {"Vzz_1e21_V_per_m2": -31.0, "asymmetry": 0.39, "Vzz_axis": "at 42° to its shortest bond (to O)", "isotope": "75As", "quadrupole_coupling_size_MHz": 233, "highest_NQR_line_MHz": 120}, "As2": {"Vzz_1e21_V_per_m2": -30.6, "asymmetry": 0.44, "Vzz_axis": "at 41° to its shortest bond (to O)", "isotope": "75As", "quadrupole_coupling_size_MHz": 230, "highest_NQR_line_MHz": 119}, "O1": {"Vzz_1e21_V_per_m2": 10.2, "asymmetry": 0.85, "isotope": "17O", "quadrupole_coupling_size_MHz": 6.3, "highest_NQR_line_MHz": 1.71}, "O2": {"Vzz_1e21_V_per_m2": 10.0, "asymmetry": 0.91, "isotope": "17O", "quadrupole_coupling_size_MHz": 6.19, "highest_NQR_line_MHz": 1.66}, "O3": {"Vzz_1e21_V_per_m2": 8.98, "asymmetry": 0.28, "isotope": "17O", "quadrupole_coupling_size_MHz": 5.56, "highest_NQR_line_MHz": 1.64}, "O4": {"Vzz_1e21_V_per_m2": 9.0, "asymmetry": 0.2, "isotope": "17O", "quadrupole_coupling_size_MHz": 5.57, "highest_NQR_line_MHz": 1.66}}}, "ground_state": {"method": "r²SCAN+rVV10", "program": "dft", "energy_above_hull_meV_per_atom": 13, "magnetic_order": "none"}, "notes_on_the_results": {"notes": ["By Löwdin's projections, As1's p orbital along the axis of Vzz holds 1.02 electrons, and the two across it 0.59 each on average; As2's p orbital along the axis of Vzz holds 1.00 electrons, and the two across it 0.58 each on average. These counts move charge from anions to cations, so they compare only between sites with like neighbours, and to about 0.03 electron. In our tests such counts followed large changes of a gradient, but not always those of about 10%.", "Where the asymmetry is near 1, Vzz's sign and axis say little.", "The remaining notes are on the crystal's structure and ground state.", "Learned potentials relaxed some other structures of this formula and put them higher, and DFT didn't calculate them, so one may still be lower."]}, "run_times": {"this_property": ["r²SCAN+rVV10 single point with electric field gradients (14 atoms, 162 k-points): 13 s on 16 vCPUs (AMD EPYC).", "r²SCAN+rVV10 single point (14 atoms, 162 k-points): 18 s on 16 vCPUs (AMD EPYC).", "Together these used 8.3 vCPU-minutes."]}}